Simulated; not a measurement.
{"formula": "Zr3Co", "space_group": "Pnma", "property": "optical response and colour of a metal", "method": {"name": "r²SCAN", "program": "dft", "known_error": "In our tests on 21 metals, its reflectance near 633 nm missed the measured one by 4 percentage points in the median, but by 19 to 28 in copper, TiN and AuAl₂, and in an earlier test by 38 in VN."}, "notes": ["The spectrum is that of independent particles, without local fields or spin–orbit coupling. The free electrons' damping isn't calculated, but taken as 0.1 eV. The transitions between bands are smeared by 0.1 eV, and their lifetimes, which would smooth peaks and dips, are left out.", "A reflectance is a flat surface's at normal incidence, and the colour is that of its mirror reflection in daylight. They and ε are means over polarisations. The film is free-standing and has that mean ε, and the sunlight is AM1.5G. The sphere is far smaller than the wavelength, and a value for a range is a mean over photon energy.", "The lowest plasmon is taken as the first energy at which ε₁ rises through zero with an ε₂ under 2, or under 5 if that zero is sharp. The strongest peak of energy loss can lie far higher. Over 8 eV ε₁ often grazes zero, so the plasmon can be many eV wide, and another zero could have counted. Its energy hasn't been tested against measurement.", "The remaining notes are on the crystal's structure and ground state.", "r²SCAN puts the magnetic metals Cr, Fe and Co too low in energy beside many of their compounds, so one that has been made can seem unstable, most of all where that element is among its competing phases."], "caution": "The crystal's structure or ground state is in some doubt; see the notes after the results.", "values": {"unscreened_plasma_energy_of_free_electrons_eV": 2.14, "least_unscreened_plasma_energy_over_polarisations_eV": 2.04, "polarisation_of_plasmon_and_onset": "along b", "lowest_plasmon_eV": 16.65, "interband_onset_eV": null, "reflectance_percent": {"450 nm": 55, "550 nm": 58, "633 nm": 57, "650 nm": 58}, "permittivity_at_633_nm": {"ε1": -1.3, "ε2": 24}, "interband_ε2": {"0.5 eV": 91, "0.75 eV": 64, "1 eV": 51, "1.25 eV": 40, "1.5 eV": 34, "2 eV": 24, "3 eV": 16, "5 eV": 8.7}, "plasmonic_quality_−ε1/ε2_at_633_nm": 0.05, "colour_CIELAB": {"L*": 81, "a*": -1, "b*": 2, "C*": 3}, "sunlight_absorbed_by_an_opaque_piece_percent": 39, "daylight_through_a_10_nm_film_percent": 18, "width_of_hyperbolic_range_eV": 0.0, "absorption_of_a_small_sphere_in_water_um2_per_um3": {"400 to 700 nm": 13, "700 to 1350 nm": 4.1}, "mean_interband_ε2_from_800_to_2500_nm": 54}, "structure": {"cell": {"a": 6.146, "b": 9.139, "c": 5.735}, "sites": [["Zr", "4c", 0.036, 0.25, 0.1557], ["Zr", "8d", 0.1809, 0.0636, 0.6684], ["Co", "4c", 0.385, 0.25, 0.9222]], "relaxed_in": "r²SCAN", "starting_structure": "a calculated one from the Alexandria database"}, "ground_state": {"method": "r²SCAN", "program": "dft", "energy_above_hull_meV_per_atom": 41, "magnetic_order": "none"}, "notes_on_the_results": {"notes": ["The free electrons' plasma energy is 2.14 eV (2.1 along a, 2.3 along b and 2.0 along c). The plasmon is given for light polarised along b, where the crystal conducts best. That polarisation's ε₁ first rises through zero at 0.85 eV, but with an ε₂ of 50 that is too damped to count as a plasmon. The lowest zero that is sharp, or has little loss, is the plasmon at 16.65 eV.", "For light polarised along b, the ε₂ of the transitions between bands is already over 1 at 0.3 eV, the lowest energy that is looked at, so no onset is given. A clear window, in which it stays under 1 just above the plasmon, is looked for only where the plasmon lies under 5 eV.", "At 633 nm, by axis, ε is −5.4 + 29i along a, 1.7 + 21i along b and −0.09 + 24i along c. Depending on the polarisation, it reflects 63% along a, 53% along b and 56% along c, a contrast of 10 points.", "The absorption of a small sphere of it in water has no strong, clear peak between 0.5 and 5 eV, but rises to 61 μm² per μm³ by 5 eV. The sphere's plasmon needs ε₁ near −3.5 and a small ε₂.", "From 0.3 eV, the lowest energy that is looked at, to 0.90 eV, ε₁ is negative for one polarisation and positive for another, and that is the widest of several such stretches. But to count as hyperbolic it has to be larger in size than ε₂ in both, and no such range is 0.05 eV wide. Within that stretch it comes nearest at 0.33 eV, where ε is 30 + 117i along a, −31 + 124i along b and 9.9 + 100i along c.", "The remaining notes are on the crystal's structure and ground state.", "Another structure of this formula, a measured one (COD 1524752) in space group Cmcm, lies 17 meV per atom below the crystal."]}, "run_times": {"this_property": ["r²SCAN single point with independent-particle optics (16 atoms, 200 k-points, 100-point k-mesh for the optics, 281 bands, k·p interpolation between the k-points): 53 s on 16 vCPUs (Intel Xeon)."]}}